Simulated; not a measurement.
{"formula": "La3PtNTe", "space_group": "P2_1/m", "property": "relaxed structure and formation energy", "method": {"name": "r²SCAN+rVV10", "program": "our DFT code"}, "notes": ["The values with spin–orbit coupling rest on a further run, with no atom moved. All the others leave it out. In our tests on six compounds, our DFT code and VASP differed by 0.01 eV per atom on average in the coupling's effect on the formation energy.", "The hull is built from a list of measured and predicted phases of these elements, in the same method. Most of those were relaxed by a learned potential and then loosely by DFT, which in a few left the potential's cell as it was.", "In our tests the cohesive energies of 22 transition metals missed by 0.4 eV per atom on average, and a compound carries its elements' errors in proportion.", "A label such as La1 counts that element's sites, in the structure's order.", "The formation energy is relative to double hcp La, fcc Pt, N₂ molecules and trigonal Te.", "Our list of phases has no other structure of this formula, so none was compared."], "caution": "Some of these results are doubtful; see the notes after them.", "structure": {"cell": {"a": 9.26, "b": 4.21, "c": 9.654, "beta": 103.69}, "sites": [["La", "2e", 0.0695, 0.25, 0.3472], ["La", "2e", 0.3359, 0.25, 0.9812], ["La", "2e", 0.6237, 0.25, 0.3404], ["Pt", "2e", 0.1474, 0.25, 0.6527], ["N", "2e", 0.585, 0.25, 0.1035], ["Te", "2e", 0.6741, 0.25, 0.7238]], "relaxed_in": "r²SCAN+rVV10", "before_relaxation": {"source": "a calculated one from the Alexandria database", "space_group": "P2_1/m", "cell": {"a": 9.34, "b": 4.222, "c": 9.764, "beta": 103.25}, "sites": [["La", "2e", 0.072, 0.25, 0.3516], ["La", "2e", 0.3378, 0.25, 0.9829], ["La", "2e", 0.6235, 0.25, 0.337], ["Pt", "2e", 0.147, 0.25, 0.655], ["N", "2e", 0.5839, 0.25, 0.102], ["Te", "2e", 0.6735, 0.25, 0.7221]]}}, "values": {"formation_energy_eV_per_atom": -1.481, "energy_above_hull_meV_per_atom": 101, "cohesive_energy_eV_per_atom": 5.83, "band_gap_eV": 0.0, "states_at_fermi_level_per_eV_per_atom": 0.28, "unenhanced_sommerfeld_coefficient_mJ_per_K2_per_mol_of_atoms": 0.66, "density_g_per_cm3": 6.84, "volume_Å3_per_atom": 30.48, "magnetic_order": "none", "formation_energy_with_spin_orbit_eV_per_atom": -1.468, "band_gap_with_spin_orbit_eV": 0.0, "states_at_fermi_level_with_spin_orbit_per_eV_per_atom": 0.27, "dimensions_of_bonding": 3, "is_polar": false, "nearest_neighbours_Å": {"La–N": 2.23, "La–Pt": 2.87, "La–Te": 3.36}, "neighbours": {"La1": "3 Pt (1 at 2.87 and 2 at 2.91 Å) and 2 Te at 3.36 Å", "La2": "3 N (1 at 2.33 and 2 at 2.43 Å), 1 Pt at 3.24 Å, 2 Te at 3.56 Å and 5 La (2 at 3.64 and 3 at 3.84 Å)", "La3": "1 N at 2.23 Å, 2 Pt at 2.98 Å, 3 Te (2 at 3.41 and 1 at 3.62 Å) and 3 La at 3.84 Å", "Pt": "6 La at 2.87 to 3.24 Å", "N": "4 La (1 at 2.23, 1 at 2.33 and 2 at 2.43 Å) [NLa₄ tetrahedron, angles 100 to 120°]", "Te": "7 La at 3.36 to 3.62 Å"}, "lowest_mixture_of_other_formulas": [{"formula": "La2NTe", "space_group": "P4/nmm", "share_of_atoms": 0.667, "formation_energy_eV_per_atom": -1.756, "structure_is_by_analogy": true}, {"formula": "LaPt", "space_group": "Cmcm", "share_of_atoms": 0.333, "formation_energy_eV_per_atom": -1.237, "structure_is_from": "the Materials Project"}], "energy_above_that_mixture_meV_per_atom": 101}, "notes_on_the_results": {"notes": ["DFT reaches this structure both by itself and after a learned potential has taken the relaxation's first steps. No distortion of lower symmetry was looked for, except any that an order of spins or orbitals brings, so the crystal may be unstable against one.", "The states at the Fermi level are averaged over about 0.1 eV. Its bands overlap so little that this average may be what gives it most of them, so they and the Sommerfeld coefficient are only rough.", "Through its 2 Te, La1 shares edges with 2 La, and corners with 8 La (La–Te–La 74 to 158°). Through its 3 N and 2 Te, La2 shares a face with 1 La, edges with 5 La, and corners with 8 La (La–N/Te–La 110 to 143°). Through its 1 N and 3 Te, La3 shares a face with 1 La, edges with 3 La, and corners with 12 La (La–N/Te–La 74 to 158°). That count leaves out Pt.", "No lower state came from starting with parallel spins.", "It has no gap, as the valence and conduction bands overlap, by at least 0.12 eV.", "With spin–orbit coupling it has no gap, as the valence and conduction bands overlap by at least 0.09 eV. Without it there is none, as they overlap by at least 0.12 eV. The two overlaps come from different k-points, so a change in them needn't all be the coupling's."], "on_the_method": {"known_error": "On compounds with a large volume per atom in our tests, it missed measured formation enthalpies by 0.06 eV per atom and volumes by 1.7% on average. Its competing phases and elements may have used any of our builds. Put on one zero, their energies agreed within 0.13 meV per atom in nine of ten, but about one magnetic run in fifty ended in another state."}}, "run_times": {"relaxation_and_ground_state": ["The learned potential PET-MAD, first guess at the structure, which DFT may not use (12 atoms): 11 s on 4 vCPUs (AMD EPYC).", "Our DFT code, r²SCAN+rVV10 single point, 2 runs (12 atoms, 24 k-points, spin-polarised): 26 to 27 s each on 4 vCPUs (AMD EPYC).", "Our DFT code, r²SCAN+rVV10 single point, 4 runs (12 atoms): from 9 s (90 k-points, light settings) to 18 s (240 k-points) on 16 vCPUs (AMD EPYC), summing to 56 s.", "Our DFT code, r²SCAN+rVV10 relaxation, 2 runs (12 atoms): 13 s (48 k-points, 4 steps) and 26 s (100 k-points, 7 steps) on 16 vCPUs (AMD EPYC).", "Our DFT code, r²SCAN+rVV10 single point with band energies, 3 runs (12 atoms, 144 k-points): from 12 s (bands at 11 k-points) to 25 s (bands at 198 k-points) on 16 vCPUs (AMD EPYC), summing to 52 s.", "Our DFT code, r²SCAN+rVV10 single point with density of states (12 atoms, 48 k-points, 384-point k-mesh for the density of states): 17 s on 16 vCPUs (AMD EPYC).", "Our DFT code, r²SCAN+rVV10+SOC single point with density of states (12 atoms, 48 k-points, 384-point k-mesh for the density of states): 4.2 min on 16 vCPUs (AMD EPYC).", "Our DFT code, r²SCAN+rVV10+SOC single point with band energies (12 atoms, 48 k-points, bands at 15 k-points): 23 s on 16 vCPUs (AMD EPYC).", "Together these used 2.0 vCPU-hours."]}}